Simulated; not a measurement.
{"formula": "GaAl3N4", "space_group": "Pmn2_1", "property": "point defect", "of": {"defect": "Al vacancy", "site": ["Al", "4b", 0.2499, 0.3339, 0.4995]}, "method": {"name": "r²SCAN supercell at one k-point, searched from several starting structures in PBEsol, corrected for its size, and set against HSE06's band edges", "program": "VASP 6.6.1, with our DFT code for the band edges and the permittivity, and pydefect 0.10.1 for the correction", "known_error": "This sort of defect wasn't checked systematically, but donors' levels deeper than 0.1 eV were 0.4 eV from measured ones on average, and anion vacancies' 0.6 eV; formation energies were 0.5 eV off for Schottky and Frenkel pairs, nearly all in halides, and a like calculation of neutral oxygen vacancies was 0.8 eV off."}, "notes": ["At a charge of −1 or above, the vacancy's holes can bond the anions around it in many ways. So further starting structures brought those anions together, or moved one towards the empty site. The most promising new structures, if any, were also relaxed in r²SCAN, and count where it finds them clearly lower. A still lower one isn't ruled out.", "The remaining notes are on the crystal's structure and ground state.", "The gap in r²SCAN is typically 20 to 30% too narrow, by our tests."], "caution": "Some of these results are doubtful; see the notes after them.", "values": {"stable_charges": null, "transition_levels": null, "formation_energy_with_fermi_level_at_valence_band_top_eV": null, "formation_energy_with_fermi_level_in_mid_gap_eV": null}, "structure": {"cell": {"a": 6.248, "b": 5.41, "c": 5.039}, "sites": [["Ga", "2a", 0, 0.1661, 0], ["Al", "2a", 0, 0.8314, 0.4996], ["Al", "4b", 0.2499, 0.3339, 0.4995], ["N", "2a", 0, 0.1651, 0.3899], ["N", "2a", 0, 0.8248, 0.876], ["N", "4b", 0.2444, 0.6631, 0.3758]], "relaxed_in": "r²SCAN", "starting_structure": "a calculated one from the Alexandria database"}, "ground_state": {"method": "r²SCAN", "program": "our DFT code", "energy_above_hull_meV_per_atom": 2, "magnetic_order": "none"}, "notes_on_the_results": {"notes": ["Charges from +3 to −3 were calculated, in a supercell of 64 atoms whose images lie 9.7 Å apart. There, at one mean-value k-point, away from Γ, VASP relaxed 54 defect structures with PBEsol, and then, with r²SCAN, the best at each charge that the defect held. A relaxation stops, often at its first step in the second functional, once it is predicted to gain under 4 meV more in the first or 8 meV in the second, and that gain is counted. One that runs out of steps may have up to 50 meV left. The size correction (after Kumagai and Oba) uses a static permittivity of 8.1 to 9.4 by axis. Of two sites it is on the one that is lowest at a charge of −3, by 0.14 eV in PBEsol. Its other charges were started only there, and on another site its levels may differ.", "The band edges are HSE06's, by our DFT code, 5.0 eV apart. Aligned by the mean electrostatic potential, HSE06's valence-band top lies 0.64 eV below r²SCAN's, and its conduction-band bottom 0.12 eV above r²SCAN's, whose gap is 4.20 eV with the supercell's settings. Unless it is said below, a deep level stays put while those edges move, so its depth changes by that edge's shift.", "The defect's levels aren't settled, since at a charge of −1 a run didn't finish or didn't settle.", "The study goes on without counting those runs of the defect, so none of the numbers below is settled. That leaves no calculated state at a charge of −1, though one there may be stable. It may lie far lower, so any formation energy below may be far too high, and any charge beyond those that were calculated is a guess. As the Fermi level rises through the gap, the defect's charge goes from +3 to −2, then −3. (+3/−2) isn't settled: at a charge of 0, a further hole may well be held like the one before it, but this method can't show by how much. The charge of +3 may not be stable at all, since the state at a charge of −1 may lie lower. (−2/−3) lies 3.18 eV above the valence-band top and 1.79 eV below the conduction-band bottom: its hole traps itself on a single N (one with 2 Al and 1 Ga neighbours). That comes from the closed shell's own orbital, counted from the band edge, which avoids the self-interaction that spreads such a carrier. This level moves with that edge, so HSE06's shift is no part of its depth.", "At a charge of −3, its 4 nearest N (at first 1.89 Å away) move about 0.25 Å outwards. At a charge of +3, one N atom nearby moves 2.0 Å, into the empty site, and then has 3 N at 1.56 Å. At a charge of −2 the defect has the trapped hole. 71% of its orbital is on one N. The N's 2 bonds to Al, of 1.79 Å, lengthen by 0.07 Å, and its bond to Ga, of 1.84 Å, lengthens by 0.07 Å.", "Formation energy, not settled: 6.77 eV with the Fermi level in mid-gap (4.54 eV at the valence-band top and 0.01 eV at the conduction-band bottom), under the conditions of growth that favour the defect most, with a chemical potential, counted from the element at 0 K, of −2.23 eV for Al, in equilibrium with N₂ gas at 1000 K and 1 bar and solid AlN from the Materials Project. Under the conditions that favour it least, it costs 0.28 eV more. These energies put the crystal 2 meV per atom above its competing phases of other formulas, which is within the functional's error, so it is taken as level with them, which narrows the chemical potentials' range or fixes them.", "At a charge of −2 the defect can capture an electron from the conduction-band bottom, which frees 1.79 eV. Its luminescence isn't settled, since its levels aren't, so these numbers are only for information. The atoms then move, by 1.1 amu^½ Å in mass-weighted distance, and give 0.64 eV to phonons, so the emission peaks at 1.15 eV. Of that relaxation, 0.23 eV is the correction for the cell's size, mostly for the ions' polarisation beyond it. The motion and its forces are only those within the cell. By the forces that set off that motion, the phonons' mean energy is 75 meV, and so the Huang–Rhys factor is 8.5. That makes the band 0.51 eV wide at half its height in the cold, and 0.54 eV at 300 K. The two states' parabolas cross 0.52 eV up, which is the classical barrier to capture without light. Any error in HSE06's gap passes into these energies.", "These further numbers aren't settled. A state at a charge of 0 isn't counted, since this method can't put a further, loosely held hole on the same footing as the trapped first one. If it is counted, then by r²SCAN's own states, at +3, +2, +1, 0, −2 and −3, without the trapped one, (+3/0) lies 0.90 eV above the valence-band top, and (0/−2) lies 2.37 eV above the valence-band top.", "At a charge of +3 it has in effect become N on Al's site beside a vacancy of N. No barrier to that change was calculated, so a plain vacancy may persist, with other levels. Only the nearest neighbours are listed, so longer bonds may be left out."]}, "run_times": {"this_property": ["Our DFT code, r²SCAN single point (16 atoms, 54 k-points): 5 s on 4 vCPUs (AMD EPYC).", "Our DFT code, HSE06 single point (16 atoms, 36 k-points): 19 s on 16 vCPUs (AMD EPYC).", "Our DFT code, r²SCAN single point with band energies (16 atoms, 108 k-points, bands at 4 k-points): 7 s on 4 vCPUs (AMD EPYC).", "Our DFT code, r²SCAN DFPT Γ-point phonons, permittivity and Born charges with their ground state (16 atoms, 54 k-points, further k-points of its own for the field's response): 25 s on 16 vCPUs (AMD EPYC).", "pydefect, finite-size charge corrections, 60 runs: 2 to 4 s each on 4 vCPUs, summing to 2.5 min.", "Its runs, timed or not, include those on the perfect crystal, and any on an element, but not those behind its hull of competing phases."]}}